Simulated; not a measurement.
{"formula": "MgFeB4", "space_group": "Cmmm", "property": "magnetic ground state among collinear orders", "method": {"name": "r²SCAN", "program": "dft", "known_error": "On metals of V to Ni other than oxides and halides in our tests, it told rightly whether a magnet has a net moment or is an antiferromagnet in 82 of 96, made strong magnets' net moments 14% too large on average, and gave moments to 13 of 22 that have no magnetic order. Its competing phases and elements may have used one too. Put on one zero, their energies agreed within 0.13 meV per atom in nine of ten, but about one magnetic run in fifty ended in another state."}, "notes": ["The moments are spins alone, and a site's is that within a sphere whose radius is about 0.4 of its atom's shortest bond.", "r²SCAN puts the magnetic metals Cr, Fe and Co too low in energy beside many of their compounds, so one that has been made can seem unstable, most of all where that element is among its competing phases.", "r²SCAN can give a metal moments that are too large, or that the real one lacks, and can choose the wrong order."], "caution": "Some of these results are doubtful; see the notes after them.", "values": {"magnetic_order": "antiferromagnetic", "kind_of_order_is_decided_in_this_method": true, "net_moment_μB_per_formula_unit": 0.0, "site_moments_μB": {"Fe": [1.05, -1.05]}, "list_of_orders": [{"order": "the ground state's order (spins opposed in none of the Fe–Fe pairs at 2.44 Å, all at 3.17 Å, none at 4.63 Å and none at 4.67 Å)", "energy_meV_per_magnetic_atom": -32}, {"order": "spins opposed in none of the Fe–Fe pairs at 2.44 Å, all at 3.17 Å, all at 4.63 Å and half at 4.67 Å", "energy_meV_per_magnetic_atom": -26}, {"order": "spins opposed in none of the Fe–Fe pairs at 2.44 Å, all at 3.17 Å, none at 4.63 Å and all at 4.67 Å", "energy_meV_per_magnetic_atom": -17.8}, {"order": "spins opposed in none of the Fe–Fe pairs at 2.44 Å, none at 3.17 Å, all at 4.63 Å and half at 4.67 Å", "energy_meV_per_magnetic_atom": -11.7}, {"order": "parallel spins", "energy_meV_per_magnetic_atom": 0}, {"order": "spins opposed in all of the Fe–Fe pairs at 2.44 Å, none at 3.17 Å, none at 4.63 Å and half at 4.67 Å (0.2 μB on Fe)", "energy_meV_per_magnetic_atom": 96}]}, "structure": {"cell": {"a": 7.062, "b": 9.103, "c": 3.167}, "sites": [["Mg", "4i", 0, 0.1981, 0], ["Fe", "4g", 0.3297, 0, 0], ["B", "4h", 0.1252, 0, 0.5], ["B", "4j", 0, 0.4066, 0.5], ["B", "8q", 0.2248, 0.342, 0.5]], "relaxed_in": "r²SCAN", "starting_structure": "a calculated one, made by putting other elements into a structure from the Materials Project or the Crystallography Open Database and relaxing it with the learned potential PET-OMat"}, "ground_state": {"method": "r²SCAN", "program": "dft", "energy_above_hull_meV_per_atom": 8}, "notes_on_the_results": {"notes": ["By their coarse meshes of k-points, the list's energies can be several meV off.", "The crystal lies 8 meV per atom above another structure of this formula, one from OQMD in space group Pbam.", "Spins are parallel out to 2.41 Å, and opposed in all of the Fe–Fe pairs at 3.17 Å and in all at 3.98 Å. The spins form alternating (001) layers, 3.2 Å apart.", "This is the lowest state found from 18 collinear starts. The list's distances and energies, per Fe, are from rougher runs with fewer k-points, on the structure relaxed from parallel spins. With the two compared states relaxed and with the full k-points, this state lies 36 meV per Fe below parallel spins. The list leaves out further states, from −0.4 up."]}}